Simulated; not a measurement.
{"formula": "Ir", "space_group": "Fm-3m", "property": "Bader charges", "method": {"name": "r²SCAN, with Bader's analysis of the density", "program": "our DFT code", "known_error": "In our tests on over 100 crystals, our DFT code's and VASP's mean charges of an element differed by 0.01 e in the median, and by about 0.3 e at most, in perchlorates, where our DFT code's match a calculation with all the electrons."}, "notes": ["A Bader charge is not an oxidation state: in a salt it's usually smaller, and in an alloy it also counts how the atoms share the space.", "Our own script averages the atoms' charges, and gives any maximum of the density on a bond between two like atoms of a non-metal or metalloid to those atoms.", "Electrons between the atoms, as in an electride, count as an atom's unless the density has a maximum there.", "The values leave out spin–orbit coupling."], "caution": "The crystal's structure or ground state is in some doubt; see the notes after the results.", "values": {"mean_charges_e": {"Ir": 0.0}, "mean_basin_volumes_Å3": {"Ir": 14.2}}, "structure": {"cell": {"a": 3.844}, "sites": [["Ir", "4a", 0, 0, 0]], "relaxed_in": "r²SCAN", "starting_structure": "a measured one from the Crystallography Open Database"}, "ground_state": {"method": "r²SCAN", "program": "our DFT code", "energy_above_hull_meV_per_atom": 0, "magnetic_order": "none"}, "notes_on_the_results": {"notes": ["The remaining notes are on the crystal's structure and ground state.", "Learned potentials relaxed some other structures of this formula and put them higher, and DFT didn't calculate them, so one may still be lower."]}, "run_times": {"this_property": ["Our DFT code, r²SCAN single point with Bader charges (1 atom, 24×24×24 k-mesh): 2 s on 4 vCPUs (AMD EPYC)."]}}